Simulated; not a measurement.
{"formula": "K2Ag4Se3", "space_group": "C2/m", "property": "electric field gradients and quadrupole couplings", "method": {"name": "r²SCAN", "program": "dft", "known_error": "In our tests on 74 crystals, 83 quadrupole couplings of various elements lay typically 10% from the measured ones, and within 25% four times in five, though small ones can be far off."}, "notes": ["The gradients are for atoms at rest. Vzz is the tensor's principal value of largest size. A coupling is the size of eQVzz/h, for the isotope's tabulated quadrupole moment Q (Stone, IAEA, INDC(NDS)-0833, 2021). A site's number counts its element's sites in the structure's order.", "The remaining notes are on the crystal's structure and ground state.", "r²SCAN puts Cu's and Ag's filled d levels too high, so such a compound's gap is typically 0.6 to 1.1 eV too narrow, and can close."], "caution": "Some of these results are doubtful; see the notes after them.", "structure": {"cell": {"a": 18.041, "b": 4.433, "c": 11.891, "beta": 108.21}, "sites": [["K", "4i", 0.1641, 0, 0.3384], ["K", "4i", 0.3142, 0, 0.1577], ["Ag", "4i", 0.084, 0, 0.5799], ["Ag", "4i", 0.0879, 0, 0.0167], ["Ag", "4i", 0.4812, 0, 0.8709], ["Ag", "4i", 0.4908, 0, 0.6223], ["Se", "4i", 0.0338, 0, 0.7769], ["Se", "4i", 0.3372, 0, 0.8839], ["Se", "4i", 0.3537, 0, 0.4592]], "relaxed_in": "r²SCAN", "starting_structure": "a measured one from the Crystallography Open Database"}, "values": {"sites": {"K1": {"Vzz_1e21_V_per_m2": -0.4, "asymmetry": 0.27, "Vzz_axis": "at 48° to its shortest bond (to Se)", "isotope": "39K", "quadrupole_coupling_size_MHz": 0.578, "highest_NQR_line_MHz": 0.292}, "K2": {"Vzz_1e21_V_per_m2": 0.64, "asymmetry": 0.43, "Vzz_axis": "along b", "isotope": "39K", "quadrupole_coupling_size_MHz": 0.936, "highest_NQR_line_MHz": 0.482}, "Ag1": {"Vzz_1e21_V_per_m2": 12.6, "asymmetry": 0.77}, "Ag2": {"Vzz_1e21_V_per_m2": 11.2, "asymmetry": 0.46}, "Ag3": {"Vzz_1e21_V_per_m2": 7.95, "asymmetry": 0.58}, "Ag4": {"Vzz_1e21_V_per_m2": -6.13, "asymmetry": 0.66}, "Se1": {"Vzz_1e21_V_per_m2": -20.8, "asymmetry": 0.51}, "Se2": {"Vzz_1e21_V_per_m2": -15.8, "asymmetry": 0.92}, "Se3": {"Vzz_1e21_V_per_m2": -12.6, "asymmetry": 0.94}}}, "ground_state": {"method": "r²SCAN", "program": "dft", "energy_above_hull_meV_per_atom": 0, "magnetic_order": "none"}, "notes_on_the_results": {"notes": ["Where the asymmetry is near 1, Vzz's sign and axis say little."]}, "run_times": {"this_property": ["r²SCAN single point with electric field gradients (18 atoms, 96 k-points): 14 s on 16 vCPUs (AMD EPYC)."]}}